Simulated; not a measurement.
{"formula": "PbCl2", "space_group": "Pnma", "property": "a calculation that gave no result", "of": {"calculation": "a search for hops corrected by DFT", "settings": {"ion": "Pb", "by": "interstitial", "directions": 1}}, "method": {"name": "a search for hops corrected by DFT, for the crystal as relaxed in r²SCAN+rVV10", "program": "UPET 0.3.1, and the DFT code"}, "notes": ["The remaining notes are on the crystal's structure and ground state.", "Without spin–orbit coupling, the gap in r²SCAN+rVV10 of a halide of Tl or Pb is typically about 10% too narrow.", "With spin–orbit coupling a gap in r²SCAN+rVV10 is usually too narrow, so it needn't be nearer the real one than the gap without."], "structure": {"cell": {"a": 7.564, "b": 4.52, "c": 9.05}, "sites": [["Pb", "4c", 0.2382, 0.25, 0.0966], ["Cl", "4c", 0.0207, 0.25, 0.8382], ["Cl", "4c", 0.1422, 0.25, 0.4247]], "relaxed_in": "r²SCAN+rVV10", "starting_structure": "a measured one from the Crystallography Open Database"}, "ground_state": {"method": "r²SCAN+rVV10", "program": "dft", "energy_above_hull_meV_per_atom": 0, "magnetic_order": "none"}, "notes_on_the_results": {"notes": ["No barrier is given for interstitial Pb, since DFT didn't settle the saddle in 10 steps from the learned potential's structure. The search ran in the learned potential PET-MAD, in a supercell of 48 atoms that repeats every 11.8 Å, with the crystal's lattice held. The interstitial is made by adding Pb²⁺, against a uniform background charge. As the potential relaxes it in this supercell, without DFT, the interstitial can rest in several forms. Form A is at (0.47, 0.25, 0.26), with 4 Cl at 2.70 to 2.93 Å and 2 Pb at 3.05 to 3.12 Å. Form B, which is 0.12 eV higher, is at (0.00, 0.00, 0.00), with 4 Cl at 2.70 to 2.93 Å and 2 Pb at 3.09 Å. Form C, which is 0.22 eV higher, is a pair of Pb atoms 3.01 Å apart that share one Pb site. Form D, which is 0.45 eV higher, is at (0.48, 0.00, 0.05), with 3 Cl at 2.74 to 2.96 Å and 2 Pb at 3.09 to 3.14 Å (2 atoms of Cl have moved up to 1.2 Å). In r²SCAN+rVV10, form A is the lowest, and form B is 0.67 eV higher and form C is 0.95 eV higher. As DFT relaxed form A, an atom moved 0.9 Å, so its energy may be another form's. Energies are counted from the interstitial's lowest form, and the potential's values, in the same supercell, are in brackets. Those values, all of the potential's other figures below and the lengths of the hops come from structures that the potential relaxed and DFT didn't. The interstitial's hop calculated in r²SCAN+rVV10 is one from form A to form B, in which 2 atoms move together, by 2.34 and 2.29 Å, with its saddle at 2.05 eV (0.28). DFT's steps broke off before they had settled the saddle at 2.05 eV, so that energy is only the last step's, and is no result. The potential's own energies, on structures that it relaxed and DFT didn't, give 0.28 eV in this supercell. Taken as they stand, DFT's give a path along b at 2.05 eV. That figure comes from a run that broke down, so it is no result. The potential's own figures are also in doubt, since the top of a hop that may decide the barrier changes from 0.33 to 0.12 eV between supercells of 48 and 288 atoms. Within one search, any second potential only recalculates the energies, with no atom moved, and its figures aren't given here."]}, "run_times": {"this_calculation": ["The learned potential PET-MAD, relaxations and nudged elastic bands for an interstitial's hops, then single points of the smaller cell in PET-OMat (49 atoms, at least 12 paths, minima and saddles relaxed again with 289 atoms): 52 min on 16 vCPUs (AMD EPYC).", "The learned potential PET-MAD, finite-difference Hessian to precondition DFT's steps, 4 runs (49 atoms): 29 to 33 s each on 4 vCPUs (AMD EPYC), summing to 2.0 min.", "r²SCAN+rVV10 single point, 28 runs (49 atoms, 1 k-point, charged cell): 9 to 12 s each on 4 vCPUs (AMD EPYC), summing to 4.9 min.", "Together these used 14 vCPU-hours."]}}